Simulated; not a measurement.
{"formula": "NdMnGeH", "space_group": "P4/nmm", "property": "altermagnetism and spin splitting", "method": {"name": "r²SCAN", "program": "our DFT code", "known_error": "Its classing of a given order agreed with a second analysis for all 137 antiferromagnets in our tests, so it is as sure as the calculated order and structure."}, "notes": ["In the calculated order, spins are opposed in all of the Mn–Mn pairs at 2.90 Å and in none at 4.10 Å. The real crystal's pattern can be another.", "The class leaves out the moments of the 4f electrons that are held in the core, and so holds only while those have no order of their own.", "The remaining notes are on the crystal's structure and ground state.", "Nd is calculated as trivalent, with its 4f electrons held in the core, so their moment and levels are left out. Its PAW file is pslibrary's, regenerated with an added f projector that was set by agreement with VASP.", "r²SCAN can give a metal moments that are too large, or that the real one lacks, and can choose the wrong order."], "caution": "The crystal's structure or ground state is in some doubt; see the notes after the results.", "values": {"is_altermagnet_without_4f_moments": false, "largest_spin_moment_within_a_sphere_without_4f_moments_μB": 3.73}, "structure": {"origin_choice": 2, "cell": {"a": 4.101, "c": 7.944}, "sites": [["Nd", "2c", 0.25, 0.25, 0.3443], ["Mn", "2a", 0.75, 0.25, 0], ["Ge", "2c", 0.25, 0.25, 0.8065], ["H", "2b", 0.75, 0.25, 0.5]], "relaxed_in": "r²SCAN", "starting_structure": "a calculated one from the Open Quantum Materials Database"}, "ground_state": {"method": "r²SCAN", "program": "our DFT code", "energy_above_hull_meV_per_atom": 0, "magnetic_order_without_4f_moments": "antiferromagnetic"}, "notes_on_the_results": {"notes": ["It isn't an altermagnet, since an inversion takes one spin's atoms to the other's, which makes the two spins' bands the same at every k-point. None of the orders that were searched is one.", "The remaining notes are on the crystal's structure and ground state.", "The ground state's bands, in r²SCAN, touch or overlap only slightly, and that functional can close a real gap."]}}